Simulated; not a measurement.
{"fragment": "H", "formula": "H", "covered_by": "Br*, 10 in the cell, or 6.5 a nm²", "face": "NbSi₂(10-12)", "about": "Part of a network of reactions for the thermal atomic layer deposition of NbSi2 on itself. The slab was cut from the crystal at rev-vdW-DF2's lattice (a = 4.810, c = 6.607 Å), and is 7.6 Å thick, with its lowest 52% of atoms held and Si outermost. In rev-vdW-DF2 it had the lowest surface energy, by only 1 to 3%, of 24 endings of 6 low-index faces that aren't polar, each in its smallest cell, at chemical potentials midway between those of the film's equilibria with its two neighbouring solids. In rev-vdW-DF2's tests of this slab with Cl, CO and an adatom, a finer k-mesh than the energies' moved an energy of adsorption by up to 0.006 eV (0.5%), a wider cell (where the site was the same) by 0.01 eV (1.0%), and more held layers by 0.03 eV (2.5%), where the percentages are of those energies' mean size.", "method": "Plane-wave PAW DFT in our DFT code. rev-vdW-DF2 made the structures and vibrations, from starts that learned potentials proposed, and r²SCAN+rVV10, optB88-vdW and RPBE are single points on those structures. optB88-vdW is close kin to rev-vdW-DF2, so their agreement shows little. RPBE has no dispersion, so it binds large fragments too weakly, to the slab and to each other. A star marks what is adsorbed. Energies are electronic, with no zero-point energy unless they say so. PET-MAD ran with D3 dispersion. The slab is Nb27Si60, with its lowest 45 atoms held, in a cell of 1.53 nm² by 22.5 Å, with a dipole correction. Its k-mesh is 2×2 shifted for structures and 3×3 shifted for energies, which are extrapolated from a Gaussian smearing of 0.2 eV. Each energy had a search for lower electronic states. rev-vdW-DF2's also tested for a magnet, and the other methods have spin only where it found one. In a bond or a structure the slab's atoms are marked (s) and the layer's (l), and z is from the slab's highest atom under the layer alone. Atoms count as bonded within 1.22 times the sum of their covalent radii plus 0.1 Å, and hollows of different stacking aren't told apart. Wavenumbers are with the slab held still, so by the reduced mass the stretch of a bond to one of its atoms is too low, by up to about half where that atom is much the lighter. The layer is held still too, so the stretch of a heavy atom's bond to one of its light atoms can be several times too low. The layer's copies are spectators, and whatever the equation names is added to them. Every structure has that same count, which stay whole on the slab but are arranged anew, and its energy is taken against the layer alone, as its own search arranged it, which needn't be the lowest way. What is added can squeeze the spectators into the rest of a small cell, which can cost more than on a wide face at this coverage. Only a metal atom that is added, bare or in a complex, may bond to spectators, and not if one of its ligands is their like. Any other bond to one counts as another species, and so as another step. Whether such a layer would form, or last at a process's temperature, isn't tested here.", "the_layer_alone_in_rev-vdW-DF2": {"copies_by_their_bonds": {"Br to 1 Nb and 1 Si": 6, "Br to 1 Si": 3, "Br to 1 Nb and 2 Si": 1}, "it_rebuilds_the_face": "It moves atoms of the slab by up to about 1.2 Å."}, "known_errors": ["Against 9 binding energies of H, O and small molecules on Ru, Rh and Ir, derived from measurements, the mean absolute error was 0.33 eV (29% of the mean size) in rev-vdW-DF2, 0.49 (43%) in r²SCAN+rVV10, 0.33 (29%) in optB88-vdW and 0.29 (25%) in RPBE. In rev-vdW-DF2, all of them were too strong. RPBE's error is mostly that of NH₃ and two alkanes, which it binds too weakly or not at all. In rev-vdW-DF2, 7 differences between them of over 0.2 eV (0.61 on average) were 25% off, and 100% had the right sign. So rev-vdW-DF2 missed our pass mark (0.2 eV and 25%, with differences under 50% off and 85% right in sign). Trends between faces are barely tested. No measured case had a halogen, a precursor or a large ligand, or was on Mo or a compound.", "That check is of clean faces. Among spectators only two values were checked, water's binding among O on Ru and CO's barrier to burning among O on Rh (with 0.44 of a layer, against the measured 0.5), and the mean absolute error was 0.18 eV (20% of the mean size) in rev-vdW-DF2, 0.33 (37%) in r²SCAN+rVV10, 0.18 (21%) in optB88-vdW and 0.27 (30%) in RPBE. These are too few for a pass.", "A lower arrangement may exist. A fragment that is no step's reactant has seldom had such a start.", "Of 161 random states and tops on covered faces, a search twice as long from another seed found one lower by over 0.1 eV for 29 (18%), by 1.12 eV at most, and only a higher one for 25. It found one for 1 of the 2 that had none.", "In 14 random cases with no spin in the narrower cells, VASP's r²SCAN+rVV10 gave the saddles' heights over their two ends within 0.008 eV of this program's on average (1.0% of their mean size), and 0.04 eV at worst."], "search": "The learned potential PET-MAD relaxed 118 starts, and then 64 changes to the lowest. Some were set aside, as it bonded to a spectator (3 starts). Another learned potential relaxed the lowest again. DFT relaxed 5 of the proposed structures.", "reaction": "0.5 H2(g) → H*", "its_energy_eV": {"covered": {"rev-vdW-DF2": -0.19, "r²SCAN+rVV10": -0.29, "optB88-vdW": -0.14, "RPBE": -0.03, "range": "0.26 eV, 160% of their mean size (0.15 eV without RPBE)", "signs": "too near zero to tell"}, "clean": {"rev-vdW-DF2": -0.45, "r²SCAN+rVV10": -0.54, "optB88-vdW": -0.42, "RPBE": -0.32}}, "rise_from_the_clean_face_eV": {"rev-vdW-DF2": 0.26, "r²SCAN+rVV10": 0.25, "optB88-vdW": 0.29, "RPBE": 0.28, "range": "0.04 eV, 15% of their mean size (0.04 eV without RPBE)", "signs": "agree"}, "in_rev-vdW-DF2": {"bonded": "H to 1 Nb and 1 Si", "bonded_on_the_clean_face": "H to 1 Nb and 1 Si", "bonds_to_the_slab_Å": {"H1–Si(s)": [1.7], "H1–Nb(s)": [1.88]}, "bader_charge_e": -0.5, "work_function_eV": {"the_layer_alone": 4.99, "with_it": 4.92}, "wavenumbers_cm-1": "676 1050 1491", "to_the_nearest_spectators_Å": ["H1–Br(l) 2.78", "H1–Br(l) 2.89", "H1–Br(l) 2.90"], "structure_Å": "H1 0.00 0.00 0.21; Nb(s) -1.28 0.45 -1.08; Si(s) 0.02 -1.65 -0.22; Br(l) 2.58 -0.99 0.43; Br(l) -2.64 0.30 1.35; Br(l) -0.19 -2.30 1.97"}, "notes_on_the_results": {"doubts": ["H*, with the layer, moves an atom of the slab by about 1.17 Å, so it doesn't simply lie on the face as that was cut."]}, "run_times": ["a search for a fragment's layers with the learned potential PET-MAD (109 atoms): 3,248 s on 16 vCPUs (AMD EPYC).", "anneals by molecular dynamics, and relaxations with a learned potential, and not DFT (97 atoms): 101 s on one shared H100.", "relaxations with a learned potential, and not DFT, 2 runs (97 to 98 atoms): 1 to 2 s each on one shared H100.", "rev-vdW-DF2 relaxation of a slab in our DFT code, 9 runs (97 to 98 atoms): 57 to 143 s each on 16 vCPUs (AMD EPYC, Intel Xeon).", "rev-vdW-DF2 single point on a slab in our DFT code, with a search for lower electronic states, 4 runs (97 to 98 atoms): 21 to 356 s each on 16 vCPUs (AMD EPYC, Intel Xeon).", "a search for a fragment's poses with the learned potential PET-MAD (88 atoms): 64 s on 16 vCPUs (AMD EPYC).", "a search for a fragment's poses among spectators with the learned potential PET-MAD (98 atoms): 392 s on 16 vCPUs (AMD EPYC).", "r²SCAN+rVV10 single point on a slab in our DFT code, with a search for lower electronic states, 2 runs (97 to 98 atoms): 109 to 127 s each on 16 vCPUs (AMD EPYC).", "optB88-vdW single point on a slab in our DFT code, with a search for lower electronic states, 2 runs (97 to 98 atoms): 41 to 63 s each on 16 vCPUs (AMD EPYC).", "RPBE single point on a slab in our DFT code, with a search for lower electronic states, 2 runs (97 to 98 atoms): 29 to 31 s each on 16 vCPUs (AMD EPYC).", "rev-vdW-DF2 force constants of an adsorbate by finite differences in our DFT code (98 atoms): 176 s on 16 vCPUs (Intel Xeon)."]}